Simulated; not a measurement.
{"property": "energy of a planar fault", "host": "BeSe", "host_structure": "zinc-blende", "fault": "shifted antiphase boundary on (1 1 0)", "series": ["The shifted antiphase boundary on (1 1 0) in zinc-blende crystals", "Planar faults in zinc-blende BeSe"], "definition": "The energy is the excess over the perfect crystal, for each unit of the fault's area. The two elements change places across the boundary, and one side is shifted by 1/4[1 -1 2], so that as built no like atoms bond. As it relaxed, its two sides moved 0.6 Å sideways from the ideal structure's.", "method": "r²SCAN, with plane waves and PAW, in a periodic cell of 64 atoms with no vacuum, and two boundaries in its 59 Å. The learned potential PET-MAD relaxed 4 shaken starts, and 4 in cells doubled in the plane. r²SCAN relaxed the ideal structure, the potential's lowest and a shake of the best, with the atoms and the cell's third vector free. No atom was added or removed. The plane waves faded out smoothly about a cutoff of 450 eV, with Gaussian smearing of 0.01 eV, and energies are taken to zero width. It was relaxed on 7×5×1 k-points, and its energy is on 13×9×1. The DFT code's search for lower electronic states ran on each final structure, and included magnetic ones. HSE06, PBEsol and LDA repeated it as single points on r²SCAN's structures, at 300, 300 and 300 eV. The structures were scaled by 0.993 for PBEsol and 0.984 for LDA, which brings the pure host to that functional's own volume. HSE06 took the coarser mesh, and its energies add r²SCAN's change from that to the finer one. TASK gave band edges alone. There is no spin–orbit coupling, and no vibration or temperature. Neighbours are listed out to 2.73 Å, or to 1.22 times the nearest one's distance if that is more.", "known_errors": "Boundaries of this sort haven't been checked against measurements. Cells half as long again moved 14 faults' energies by 1.2 mJ/m² (0.5%) on average, and at most by 9 (2.5%). A search with about three times the starts changed none of 19 boundaries drawn at random.", "fault_energy_mJ_per_m2": {"r2SCAN": 643, "HSE06": 641, "PBEsol": 650, "LDA": 705}, "agreement": "The methods agree on the sign. They span 64, or 10% of their mean size.", "band_edges": {"about": "These are one-electron levels of the repeated cell, with no exciton. Each shift is from the perfect crystal's edge, aligned by the atoms' potentials midway between faults, and a narrowing over the gap means that the bands overlap. r²SCAN looked for the edges at the crystal's valleys and along lines of the plane's zone, and the other functionals took its best k-points, which are in the cell's first two reciprocal vectors. A share is a level's within 4 Å of a fault's middle, where 25% of the atoms lie. A level that the fault binds weakly or repels depends on the faults' spacing. A shift away from the gap comes from the repetition, and a lone fault has none. Against 12 measured falls of an exciton's energy at stacking faults, HSE06's narrowing had a median error of 23% (0.03 eV). It was within 15% for six of seven faults in 4H-SiC and 78% too large for the (4,1) fault, and 31 to 52% too small in GaN, ZnO and GaAs. Other boundaries' levels weren't checked. Cells half as long again moved five narrowings by 0.02 eV (14%) on average, and more than doubled 3C-SiC's, which is polar.", "HSE06": {"perfect_gap_eV": 3.487, "narrowing_eV": 0.084, "last_filled_level": {"shift_eV": 0.078, "share_near_a_fault": 0.8, "k_in_the_plane": [0.0, 0.0]}, "first_empty_level": {"shift_eV": -0.006, "share_near_a_fault": 0.25, "k_in_the_plane": [0.0, 0.0]}}, "r2SCAN": {"perfect_gap_eV": 3.126, "narrowing_eV": 0.085, "last_filled_level": {"shift_eV": 0.078, "share_near_a_fault": 0.81, "k_in_the_plane": [0.0, 0.0]}, "first_empty_level": {"shift_eV": -0.007, "share_near_a_fault": 0.25, "k_in_the_plane": [0.0, 0.0]}}, "TASK": {"perfect_gap_eV": 3.982, "narrowing_eV": 0.09, "last_filled_level": {"shift_eV": 0.091, "share_near_a_fault": 0.83, "k_in_the_plane": [0.0, 0.0]}, "first_empty_level": {"shift_eV": 0.002, "share_near_a_fault": 0.24, "k_in_the_plane": [0.0, 0.0]}}, "agreement_on_the_narrowing": "The methods agree on the sign. They span 0.006, or 7% of their mean size."}, "at_the_fault_r2SCAN": {"energy_for_each_cell_of_the_plane_meV": 756.4, "area_of_that_cell_ang2": 18.85, "on_the_coarser_mesh_mJ_per_m2": 643, "expansion_along_the_normal_ang": 0.252, "nearest_inequivalent_atoms": [{"element": "Be", "height_ang": -4.69, "neighbours_ang": "4 Se at 2.235", "bader_charge_e": 1.64}, {"element": "Se", "height_ang": -4.68, "neighbours_ang": "3 Be at 2.235, 1 Be at 2.242", "bader_charge_e": -1.64}, {"element": "Se", "height_ang": -2.88, "neighbours_ang": "1 Be at 2.197, 2 Be at 2.214, 1 Be at 2.236", "bader_charge_e": -1.66}, {"element": "Be", "height_ang": -2.87, "neighbours_ang": "2 Se at 2.214, 1 Se at 2.230, 1 Se at 2.242", "bader_charge_e": 1.64}, {"element": "Be", "height_ang": -1.15, "neighbours_ang": "1 Se at 2.197, 2 Se at 2.222, 1 Se at 2.309", "bader_charge_e": 1.65}, {"element": "Se", "height_ang": -1.05, "neighbours_ang": "2 Be at 2.222, 1 Be at 2.230, 1 Be at 2.309", "bader_charge_e": -1.63}]}, "starts_on_the_coarser_mesh_r2SCAN": [{"start": "the ideal structure", "atoms": 64, "energy_mJ_per_m2": 643, "sideways_move_from_the_ideal_ang": 0.63, "ended": "as the one given"}, {"start": "the potential's lowest", "atoms": 64, "energy_mJ_per_m2": 643, "sideways_move_from_the_ideal_ang": 0.63}, {"start": "a shake of the best", "atoms": 64, "energy_mJ_per_m2": 643, "sideways_move_from_the_ideal_ang": 0.63}], "perfect_crystal_r2SCAN": {"space_group": "F-43m (216)", "unstrained_cell_to_which_the_indices_refer": {"a_ang": 5.163, "b_ang": 5.163, "c_ang": 5.163, "alpha": 90.0, "beta": 90.0, "gamma": 90.0}, "bulk_modulus_at_fixed_shape_and_sites_GPa": 80, "unstrained_gap_eV": 3.13, "atoms": [{"element": "Be", "neighbours_ang": "4 Se at 2.236", "bader_charge_e": 1.64}, {"element": "Se", "neighbours_ang": "4 Be at 2.236", "bader_charge_e": -1.64}]}, "structure_r2SCAN": {"space_group": "Pnma (62)", "cell_ang": [[3.651, 0.0, 0.0], [0.0, 5.163, 0.0], [0.0, 0.0, 58.915]], "atoms_ang": ["Be 1.825 2.894 0.660", "Se 0.000 4.185 0.661", "Be 0.000 0.312 2.487", "Se 1.825 1.603 2.485", "Be 1.825 2.893 4.312", "Se 0.000 4.183 4.311", "Be 0.000 0.312 6.136", "Se 1.825 1.602 6.138", "Be 1.825 2.893 7.964", "Se 0.000 4.184 7.961", "Be 0.000 0.314 9.783", "Se 1.825 1.603 9.793", "Be 1.825 2.918 11.609", "Se 0.000 4.172 11.599", "Be 0.000 0.366 13.327", "Se 1.825 1.628 13.428", "Se 0.000 -0.338 15.526", "Be 1.825 0.925 15.627", "Se 1.825 2.282 17.355", "Be 0.000 3.535 17.345", "Se 0.000 -0.312 19.161", "Be 1.825 0.976 19.171", "Se 1.825 2.270 20.993", "Be 0.000 3.561 20.990", "Se 0.000 -0.312 22.816", "Be 1.825 0.979 22.818", "Se 1.825 2.270 24.642", "Be 0.000 3.561 24.642", "Se 0.000 -0.312 26.469", "Be 1.825 0.979 26.467", "Se 1.825 2.269 28.292", "Be 0.000 3.560 28.293", "Se 0.000 -0.313 30.119", "Be 1.825 0.978 30.118", "Se 1.825 2.269 31.943", "Be 0.000 3.560 31.944", "Se 0.000 -0.311 33.769", "Be 1.825 0.979 33.769", "Se 1.825 2.270 35.595", "Be 0.000 3.560 35.594", "Se 0.000 -0.312 37.418", "Be 1.825 0.979 37.422", "Se 1.825 2.269 39.250", "Be 0.000 3.558 39.241", "Se 0.000 -0.300 41.056", "Be 1.825 0.954 41.066", "Se 1.825 2.244 42.886", "Be 0.000 3.507 42.784", "Be 1.825 2.947 45.085", "Se 0.000 4.210 44.983", "Be 0.000 0.337 46.803", "Se 1.825 1.590 46.813", "Be 1.825 2.896 48.629", "Se 0.000 4.185 48.619", "Be 0.000 0.311 50.447", "Se 1.825 1.603 50.451", "Be 1.825 2.893 52.276", "Se 0.000 4.184 52.274", "Be 0.000 0.311 54.100", "Se 1.825 1.602 54.100", "Be 1.825 2.894 55.925", "Se 0.000 4.184 55.926", "Be 0.000 0.313 57.751", "Se 1.825 1.603 57.750"]}, "run_times": ["r²SCAN relaxation of the perfect crystal, in the DFT code (2 atoms): 7 s on 8 vCPUs (AMD EPYC).", "a search of a boundary's structures on the learned potential PET-MAD (64 atoms): 55 s on 16 vCPUs (Intel Xeon).", "r²SCAN relaxation of a fault, with single points of it and of the perfect crystal, in the DFT code (64 atoms): 824 s on 16 vCPUs (AMD EPYC).", "HSE06 single points on r²SCAN's structures, in the DFT code (64 atoms): 1,609 s on 16 vCPUs (Intel Xeon).", "PBEsol search for the perfect crystal's volume, in the DFT code (2 atoms): 4 s on 8 vCPUs (AMD EPYC).", "PBEsol single points on r²SCAN's structures, in the DFT code (64 atoms): 219 s on 16 vCPUs (Intel Xeon).", "LDA search for the perfect crystal's volume, in the DFT code (2 atoms): 4 s on 8 vCPUs (AMD EPYC).", "LDA single points on r²SCAN's structures, in the DFT code (64 atoms): 117 s on 16 vCPUs (Intel Xeon).", "TASK single points on r²SCAN's structures, in the DFT code (64 atoms): 612 s on 16 vCPUs (Intel Xeon)."]}